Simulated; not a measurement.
{"formula": "ScSe", "space_group": "Fm-3m", "property": "core-level shift in X-ray photoemission", "of": {"line": "Se 3d", "reference": "2H-NbSe₂, in space group 194"}, "method": {"name": "r²SCAN without spin–orbit coupling, with a core electron lifted to the Fermi level on one atom in a supercell of 32 atoms, and the valence electrons relaxed (ΔSCF). Our own script subtracts the reference crystal's result", "program": "VASP 6.6.1", "known_error": "In our tests on 43 lines of metals it missed the measured shifts by 0.3 eV on average, and Pd's and Pt's in intermetallics were about 0.6 too high."}, "notes": ["A positive shift is a higher binding energy than the reference's. The initial-state part is from the level's depth in the ground state, and the screening part is positive where the hole is screened less well than in the reference. Satellites, vibrations and surfaces are left out.", "The level's depth is from the crystal's own cell, and the screening part from two runs of the supercell with the same settings, with the hole and without. There the hole's atom is a species of its own, and the others may have softer PAW files.", "The reference was calculated at its measured structure.", "The remaining notes are on the crystal's structure and ground state.", "A real form can lie above another if it is made at high pressure or temperature. DFT can also misrank two forms, as r²SCAN puts rutile above anatase, and hcp Co above bcc."], "caution": "The crystal's structure or ground state is in some doubt; see the notes after the results.", "values": {"binding_energy_from_the_fermi_level_eV": 55.43, "binding_energy_shift_eV": 2.33, "initial_state_part_eV": 1.98, "screening_part_eV": 0.35, "counted_from": "the Fermi level", "reference_counted_from": "the Fermi level"}, "structure": {"cell": {"a": 5.46}, "sites": [["Sc", "4a", 0, 0, 0], ["Se", "4b", 0.5, 0.5, 0.5]], "relaxed_in": "r²SCAN", "starting_structure": "a measured one from the Crystallography Open Database"}, "ground_state": {"method": "r²SCAN", "program": "our DFT code", "energy_above_hull_meV_per_atom": 33, "magnetic_order": "none"}, "notes_on_the_results": {"notes": ["The remaining notes are on the crystal's structure and ground state.", "The crystal lies 33 meV per atom above another structure of this formula, one built by analogy with a form of ScTe, in space group P6_3/mmc."]}, "run_times": {"this_property": ["VASP, r²SCAN ground state with its core levels, 2 runs: 17 s (2 atoms, 17×17×17 k-mesh) and 56 s (6 atoms, 784 k-points) on 16 vCPUs (AMD EPYC).", "VASP, r²SCAN ΔSCF core-level binding energy from a ground state and a core-hole run, 2 runs: 5.8 min (32 atoms, 32 k-points) and 11 min (54 atoms, 3×3×3 k-mesh) on 16 vCPUs (AMD EPYC).", "Together these used 4.9 vCPU-hours.", "Its runs, timed or not, include those on its reference."]}}